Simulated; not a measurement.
{"formula": "MgAg4Zn5", "space_group": "P4/mmm", "property": "orbital make-up of the electronic states", "method": {"name": "r²SCAN, with Löwdin's projections of the states", "program": "our DFT code", "known_error": "In our tests on 61 crystals, our DFT code and VASP agreed within 0.05 eV on a centre and 1 point on a share nine times in ten, but another choice of orbitals often changes a share by 10 to 60% of itself, and typically moves a centre by 0.1 eV, or by 0.3 for an early metal's d and 0.7 for a metal's p."}, "notes": ["Our DFT code projects the states on free atoms' orbitals, made orthogonal by Löwdin's method, and our own script averages over energy, so counts and shares are approximate.", "A shell's centre is the mean energy of the middle 80% of its filled states, over all its element's atoms, and its marks are the means around their 10% and 90% points. Its count includes its share of the bonds, so a formally empty shell has one too.", "In our tests against measurement (in arXiv:1505.05245 and arXiv:2007.11150), r²SCAN put the d states of Zn and Cd 1.6 to 3.2 eV too high.", "Energies are from the Fermi level, and states are counted down to −12 eV, or −17 for Zn 3d. A shell may have gaps between its marks, so its centre is a mean and needn't be a level. Weight in a distant band can pull a mark far out, and the centre too.", "Densities of states are of both spins, and are converged to about 5%, except beside narrow peaks and in dips. Those at the Fermi level are averaged over about 0.1 eV, so beside a steep edge they take in its tail."], "caution": "Some of these results are doubtful; see the notes after them.", "values": {"filled_shells": {"Ag 4d": {"electrons_per_atom": 9.9, "centre_eV": -5.44, "lower_mark_eV": -7.0, "upper_mark_eV": -4.5}, "Zn 3d": {"electrons_per_atom": 10.0, "centre_eV": -7.85, "lower_mark_eV": -8.1, "upper_mark_eV": -7.1}}, "states_at_the_fermi_level_per_eV_per_atom": 0.23, "mean_states_per_eV_per_atom_in_ranges_from_the_fermi_level": {"−1.5 to 0 eV": 0.27, "−0.3 to 0 eV": 0.26, "0 to 0.3 eV": 0.22, "0 to 1.5 eV": 0.22}, "shares_at_the_fermi_level_percent": {"Ag 4d": 6, "Zn 3d": 1, "the rest": 94}, "states_at_the_fermi_level_per_eV_per_atom_of_its_element": {"Ag 4d": 0.031, "Zn 3d": 0.004}}, "structure": {"cell": {"a": 3.221, "c": 15.22}, "sites": [["Mg", "1a", 0, 0, 0], ["Ag", "2g", 0, 0, 0.2019], ["Ag", "2g", 0, 0, 0.4009], ["Zn", "1d", 0.5, 0.5, 0.5], ["Zn", "2h", 0.5, 0.5, 0.1075], ["Zn", "2h", 0.5, 0.5, 0.3026]], "relaxed_in": "r²SCAN", "starting_structure": "a calculated one from the Alexandria database"}, "ground_state": {"method": "r²SCAN", "program": "our DFT code", "energy_above_hull_meV_per_atom": 46, "magnetic_order": "none"}, "notes_on_the_results": {"notes": ["Within 1.5 eV of the Fermi level the density of states, per eV and atom and averaged over about 0.1 eV, is highest (0.29) at the lower end of that range. Within 1.5 eV of the Fermi level it is lowest (0.18) at +0.50 eV.", "The rest of the states lies in shells that aren't named, such as most elements' outer s, or in no orbital, as between the atoms. At the Fermi level it is so large that the named shells are a poor description. Most metals' empty p shells aren't projected on, so their neighbours' counts and shares take in part of that weight."]}, "run_times": {"this_property": ["Our DFT code, r²SCAN single point with density of states (10 atoms, 363 k-points, 2,000-point k-mesh for the density of states): 14 s on 16 vCPUs (AMD EPYC)."]}}